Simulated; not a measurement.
{"formula": "Pd2In3", "space_group": "P-3m1", "property": "Bader charges", "method": {"name": "r²SCAN, with Bader's analysis of the density", "program": "our DFT code", "known_error": "In our tests on over 100 crystals, our DFT code's and VASP's mean charges of an element differed by 0.01 e in the median, and by about 0.3 e at most, in perchlorates, where our DFT code's match a calculation with all the electrons."}, "notes": ["Sites are numbered by element in the order of the structure's list, and are given only where an element's atoms differ by 0.05 e or more.", "A Bader charge is not an oxidation state: in a salt it's usually smaller, and in an alloy it also counts how the atoms share the space.", "Our own script averages the atoms' charges, and gives any maximum of the density on a bond between two like atoms of a non-metal or metalloid to those atoms.", "Electrons between the atoms, as in an electride, count as an atom's unless the density has a maximum there."], "structure": {"cell": {"a": 4.562, "c": 5.537}, "sites": [["Pd", "2d", "1/3", "2/3", 0.1493], ["In", "1a", 0, 0, 0], ["In", "2d", "1/3", "2/3", 0.6445]], "relaxed_in": "r²SCAN", "starting_structure": "a calculated one from the Materials Project"}, "values": {"mean_charges_e": {"Pd": -0.75, "In": 0.5}, "charges_of_unlike_sites_e": {"In1": 0.58, "In2": 0.46}, "mean_basin_volumes_Å3": {"Pd": 19.9, "In": 20.0}}, "ground_state": {"method": "r²SCAN", "program": "our DFT code", "energy_above_hull_meV_per_atom": 0, "magnetic_order": "none"}, "run_times": {"this_property": ["Our DFT code, r²SCAN single point with Bader charges (5 atoms, 972 k-points): 26 s on 4 vCPUs (Intel Xeon)."]}}